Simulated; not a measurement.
{"formula": "PbMgTeO6", "space_group": "P-31c", "property": "Bader charges", "method": {"name": "r²SCAN, with Bader's analysis of the density", "program": "our DFT code", "known_error": "In our tests on over 100 crystals, our DFT code's and VASP's mean charges of an element differed by 0.01 e in the median, and by about 0.3 e at most, in perchlorates, where our DFT code's match a calculation with all the electrons."}, "notes": ["A Bader charge is not an oxidation state: in a salt it's usually smaller, and in an alloy it also counts how the atoms share the space.", "Our own script averages the atoms' charges, and gives any maximum of the density on a bond between two like atoms of a non-metal or metalloid to those atoms.", "The values leave out spin–orbit coupling."], "structure": {"cell": {"a": 5.185, "c": 9.111}, "sites": [["Pb", "2b", 0, 0, 0], ["Mg", "2c", "1/3", "2/3", 0.25], ["Te", "2d", "2/3", "1/3", 0.25], ["O", "12i", 0.0178, 0.3624, 0.6335]], "relaxed_in": "r²SCAN", "starting_structure": "a calculated one from the Alexandria database"}, "values": {"mean_charges_e": {"Pb": 2.25, "Mg": 1.76, "Te": 3.45, "O": -1.24}, "mean_basin_volumes_Å3": {"Pb": 14.0, "Mg": 4.4, "Te": 8.4, "O": 13.2}}, "ground_state": {"method": "r²SCAN", "program": "our DFT code", "energy_above_hull_meV_per_atom": 13, "magnetic_order": "none"}, "notes_on_the_results": {"notes": ["The remaining notes are on the crystal's structure and ground state.", "At its size, the gap in r²SCAN is typically 20 to 40% too narrow, by our tests, and can be under half the real one."]}, "run_times": {"this_property": ["Our DFT code, r²SCAN single point with Bader charges (18 atoms, 196 k-points): 16 s on 4 vCPUs (Intel Xeon)."]}}